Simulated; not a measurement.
{"formula": "Al2TeSe4", "space_group": "I4/m", "property": "large polarons", "method": {"name": "r²SCAN+rVV10, by Fröhlich's model and Feynman's solution of it, from the band masses, the Born charges and the vibrations at Γ, with the response to a field in r²SCAN", "program": "dft", "known_error": "In our tests on six simple semiconductors and halides, the electrons' coupling lay within 20% of the value that follows from measurements in five (listed by Devreese, arXiv:cond-mat/0004497) and was half of it in CuCl (whose measured phonon we took from memory), and holes, edges of d or f bands and compounds of Pb, Bi or Po weren't tested."}, "notes": ["Spin–orbit coupling is left out. Where an edge is made of the levels of Te or Se, other than s levels, it can change that carrier's mass severalfold, and the other values change with the mass.", "Masses are in electron masses, at the polar phonons' energy from each band edge, and α is the Fröhlich coupling. The model leaves out short-range forces, which can trap a carrier whatever its α.", "Here k is in the reciprocal vectors of the cell that is given.", "The remaining notes are on the crystal's structure and ground state.", "The gap in r²SCAN+rVV10 is typically 20 to 30% too narrow, by our tests.", "With spin–orbit coupling a gap in r²SCAN+rVV10 is usually too narrow, so it needn't be nearer the real one than the gap without."], "structure": {"cell": {"a": 7.548, "c": 6.352}, "sites": [["Al", "4d", 0, 0.5, 0.25], ["Te", "2a", 0, 0, 0], ["Se", "8h", 0.1731, 0.3332, 0]], "relaxed_in": "r²SCAN+rVV10", "starting_structure": "a calculated one, made by putting other elements into a structure from the Materials Project or the Crystallography Open Database and relaxing it with the learned potential PET-OMat"}, "values": {"electron_frohlich_coupling": null, "electron_polaron_binding_meV": null, "electron_polaron_mass_m_e": null, "hole_frohlich_coupling": 1.38, "hole_polaron_binding_meV": 38, "hole_polaron_mass_m_e": 1.2, "mean_longitudinal_polar_phonon_meV": 27}, "ground_state": {"method": "r²SCAN+rVV10", "program": "dft", "energy_above_hull_meV_per_atom": 0, "magnetic_order": "none"}, "notes_on_the_results": {"notes": ["ε∞ is 7.98 and ε₀ is 16.3, and 1/ε∞ − 1/ε₀, as a mean over directions, is 0.0620. The longitudinal polar modes that screen most lie between 17 and 49 meV.", "Electrons, at a point near k = (0.94, 0.06, 0): the conductivity mass is 0.91, and α uses ⟨√m⟩² = 1.9. Summed over the polar modes, α is 1.96, and with a mean phonon of 27 meV the length √(ħ/2mω) is 8.7 Å. The polaron is bound by 54.4 meV, and its mass is 1.4. With the band's anisotropy, the coupling adds to the polaron's mass, to first order, as α = 2.23 would in a round band. By direction and band, the masses run from about 0.87 to 6.8 or more, so one mass stands for them only roughly. The band is no ellipsoid, and by a rough estimate its warping could change the polaron's mass by over a fifth. Another valley at a point near k = (0.28, 0.15, 0), 0.06 eV further from the gap, is left out. None of these numbers for the electrons counts as a value, since their band is so far from a parabola that the conductivity mass may be far too light.", "Holes, at a point near k = (0, 0, 0.51): the conductivity mass is 0.93, and α uses ⟨√m⟩² = 0.93. Summed over the polar modes, α is 1.38, and with a mean phonon of 27 meV the length √(ħ/2mω) is 12.3 Å. The polaron is bound by 38.0 meV, and its mass is 1.2.", "Each band within 0.12 eV of an edge is calculated out to 0.4 Å⁻¹ from it, and interpolated smoothly between the calculated directions. The conductivity mass is from the carriers' mean squared speed in those bands, by Boltzmann's weights. Their kT is set to two fifths of the phonons' energy, so that a parabolic band's current would be carried at that energy.", "For the coupling and the range of masses, a band is taken as a parabola in each direction, which understates α and the polaron's mass where it flattens further out. Where it doesn't reach the phonons' energy, the parabola is fitted where it comes nearest to that, and is rough. In the coupling, a split-off band counts by its Boltzmann factor at 300 K, or is left out if it's over 0.04 eV away and flat in some direction. A polaron's mass is the conductivity mass times the factor that Feynman's whole solution gives for the ellipsoid that best fits its band."]}, "run_times": {"this_property": ["r²SCAN+rVV10 finite-difference Γ-point phonons with their ground state (7 atoms, 96 k-points): 31 s on 16 vCPUs (AMD EPYC).", "r²SCAN DFPT permittivity and Born charges with their ground state (7 atoms, 96 k-points, further k-points of its own for the field's response): 19 s on 16 vCPUs (Intel Xeon).", "r²SCAN+rVV10 single point with band energies (7 atoms, 45 k-points, bands at 197 k-points): 10 s on 16 vCPUs (AMD EPYC).", "r²SCAN+rVV10 single point with band energies, 4 runs (7 atoms, 45 k-points): from 5 s (bands at 1 k-point) to 16 s (bands at 99 k-points) on 4 vCPUs (AMD EPYC), summing to 33 s.", "r²SCAN+rVV10 single point with band energies (7 atoms, 45 k-points, bands at 197 k-points): 28 s on 4 vCPUs (Intel Xeon).", "Together these used 20 vCPU-minutes."]}}